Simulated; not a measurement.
{"formula": "InGa3P4", "space_group": "P-43m", "property": "point defect", "of": {"defect": "Er on In's site"}, "method": {"name": "HSE06 supercell at one k-point, with the atoms held where r²SCAN left them after a search in PBEsol, and corrected for its size, with the 4f electrons of Er held in the core, as many as Er³⁺ has", "program": "VASP 6.6.1, with our DFT code for the band gap and the permittivities, and pydefect 0.10.1 for the correction", "known_error": "This sort of defect wasn't checked systematically, but donors' levels deeper than 0.1 eV were 0.3 eV from measured ones on average, and anion vacancies' 0.5 eV; any level at which the 4f shell of Er gains or loses an electron is missing, and so is any charge that needs one."}, "notes": ["The 4f electrons of Er are held in the core, so any band edge, level or trapping that they would bring is left out.", "An electron that might trap itself beside it wasn't sought. Only the nearest neighbours are listed, so longer bonds may be left out.", "The remaining notes are on the crystal's structure and ground state.", "The gap in r²SCAN is typically 20 to 30% too narrow, by our tests."], "structure": {"cell": {"a": 5.566}, "sites": [["In", "1a", 0, 0, 0], ["Ga", "3c", 0, 0.5, 0.5], ["P", "4e", 0.2602, 0.2602, 0.2602]], "relaxed_in": "r²SCAN", "starting_structure": "an ordered model of a disordered alloy, made by putting other elements into a structure from the Materials Project or the Crystallography Open Database and relaxing it with the learned potential PET-OMat"}, "values": {"host_band_gap_eV": 2.04, "stable_charges": [0], "transition_levels": []}, "ground_state": {"method": "r²SCAN", "program": "our DFT code", "energy_above_hull_meV_per_atom": 25, "magnetic_order": "none"}, "repeats": [{"of": "the study of a defect in HSE06", "report": ["Our DFT code repeated one HSE06 run for each charge that counts, on the structure that was picked from VASP's runs, with other PAW files. Counting from the valence-band top, it has no level in the gap. VASP's values are in brackets. The gap, the step from the supercell's k-point to the true valence-band top and the permittivity weren't repeated. Our DFT code's orbitals weren't examined, so VASP's runs decide which states count. The f projector that our DFT code uses for Er was set by agreement with VASP, so this repeat isn't wholly independent.", "VASP finds no donor level, and the states that our DFT code repeated give none. VASP finds no acceptor level, and the states that our DFT code repeated give none."], "run_times": {"this_calculation": ["Our DFT code, HSE06 single point, 2 runs (48 atoms, 1 k-point): 1.7 min and 4.0 min (spin-polarised, charged cell) on 16 vCPUs (AMD EPYC).", "Our DFT code, HSE06 single point (48 atoms, 1 k-point): 35 s on 16 vCPUs (AMD EPYC).", "pydefect, finite-size charge corrections: 2 s on 4 vCPUs (Intel Xeon).", "Our DFT code, r²SCAN single point with band energies (8 atoms, 108 k-points, bands at 26 k-points): 8 s on 4 vCPUs (AMD EPYC).", "Together these used 1.7 vCPU-hours."]}}], "notes_on_the_results": {"notes": ["Charges from +2 to −4 were calculated, in a supercell of 48 atoms whose images lie 9.6 Å apart. There, at one mean-value k-point, away from Γ, VASP relaxed 22 defect structures with PBEsol, and then, with r²SCAN, the best at each charge that the defect held. A relaxation stops, often at its first step in the second functional, once it is predicted to gain under 4 meV more in the first or 8 meV in the second, and that gain is counted. One that runs out of steps may have up to 50 meV left. The size correction (after Kumagai and Oba) uses a static permittivity of 11.9.", "VASP then ran HSE06 on two of the defect's structures and on the perfect cell, with the atoms held. Those are the states that were stable in r²SCAN or might become so, and the hybrid hasn't tested any other charge. The valence-band top is the perfect cell's highest level, moved by r²SCAN's step from its k-point to the true top, and the gap of 2.0 eV is HSE06's by our DFT code.", "The defect is neutral at every Fermi level, with no level found in the gap. No positive state was found to be stable in the gap. No negative state was found to be stable in the gap (though the crossing (0/−1) lies only 0.38 eV inside the conduction band).", "Counting from the valence-band top, the study from r²SCAN's energies, in the same gap, has no level in the gap.", "At a charge of 0, it has 4 P at 2.63 Å, where In had 4 P at 2.51 Å."]}, "run_times": {"this_property": ["Our DFT code, r²SCAN single point (8 atoms, 54 k-points): 6 s on 4 vCPUs (AMD EPYC).", "Our DFT code, HSE06 single point with band energies (8 atoms, 54 k-points, bands at 1 k-point): 13 s on 16 vCPUs (AMD EPYC).", "Our DFT code, r²SCAN single point with band energies (8 atoms, 108 k-points, bands at 4 k-points): 6 s on 4 vCPUs (AMD EPYC).", "Our DFT code, r²SCAN DFPT Γ-point phonons, permittivity and Born charges with their ground state (8 atoms, 5×5×5 k-mesh, 7×7×7 k-mesh for the density and further k-points of its own for the field's response): 20 s on 16 vCPUs (AMD EPYC).", "pydefect, finite-size charge corrections, 30 runs: 2 s each on 4 vCPUs, summing to 60 s.", "Its runs, timed or not, include those on the perfect crystal, and the semilocal search for the defect's structures."]}}